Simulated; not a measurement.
{"formula": "FeCr2O4", "space_group": "Fd-3m", "property": "the elastic constants, and the bulk, shear and Young's moduli", "method": {"name": "small strains, starting from the crystal as relaxed in r²SCAN", "program": "VASP 6.6.1", "run_in": "r²SCAN", "as_run": ["VASP strained the relaxed crystal, in r²SCAN."], "in_general": "The cell is strained slightly along each independent direction, its atoms are relaxed, and the elastic constants are read from the stresses, in the ground state's own method and magnetic order. The moduli are Hill's means for a dense polycrystal at 0 K. They say how a perfect crystal gives at first, and nothing of when it yields or breaks. Our DFT code, VASP or ABINIT gives the forces and stresses, and our own scripts fit the constants to them. Outside our DFT code they also relax the atoms, and they correct VASP's stress for its cutoff."}, "notes": ["VASP strained the relaxed crystal, in r²SCAN."], "structure": {"origin_choice": 2, "cell": {"a": 8.354}, "sites": [["Fe", "8a", 0.125, 0.125, 0.125], ["Cr", "16d", 0.5, 0.5, 0.5], ["O", "32e", 0.2616, 0.2616, 0.2616]], "relaxed_in": "r²SCAN", "starting_structure": "a measured one from the Crystallography Open Database"}, "values": {"bulk_modulus_in_GPa": null, "shear_modulus_in_GPa": null, "Young's_modulus_in_GPa": null}, "notes_on_the_results": {"notes": ["Stiffness: no result. A strained cell's calculation didn't finish."]}, "run_times": {"this_calculation": ["The learned potential PET-OMat, finite-difference Hessian to precondition DFT's relaxation, 5 runs (28 atoms): 12 to 17 s each on 4 vCPUs (Intel Xeon), summing to 74 s.", "VASP, r²SCAN relaxation in a fixed cell for the elastic constants, 4 runs (28 atoms, 196 k-points, spin-polarised): from 2.2 h to 3.8 h (both of those: 5 steps) on 32 vCPUs, summing to 12 h.", "VASP, r²SCAN relaxation in a fixed cell for the elastic constants, unfinished (28 atoms, 196 k-points, spin-polarised): 5.0 h on 32 vCPUs (AMD EPYC).", "Together these used 539 vCPU-hours."]}}